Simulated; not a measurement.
{"formula": "Ag4SbTe", "space_group": "P4/mmm", "property": "Bader charges", "method": {"name": "r²SCAN, with Bader's analysis of the density", "program": "our DFT code", "known_error": "In our tests on over 100 crystals, our DFT code's and VASP's mean charges of an element differed by 0.01 e in the median, and by about 0.3 e at most, in perchlorates, where our DFT code's match a calculation with all the electrons."}, "notes": ["A Bader charge is not an oxidation state: in a salt it's usually smaller, and in an alloy it also counts how the atoms share the space.", "Our own script averages the atoms' charges, and gives any maximum of the density on a bond between two like atoms of a non-metal or metalloid to those atoms.", "Electrons between the atoms, as in an electride, count as an atom's unless the density has a maximum there.", "The values leave out spin–orbit coupling."], "structure": {"cell": {"a": 4.345, "c": 7.572}, "sites": [["Ag", "4i", 0, 0.5, 0.241], ["Sb", "1a", 0, 0, 0], ["Te", "1d", 0.5, 0.5, 0.5]], "relaxed_in": "r²SCAN", "starting_structure": "a calculated one from the Alexandria database"}, "values": {"mean_charges_e": {"Ag": 0.1, "Sb": -0.02, "Te": -0.39}, "mean_basin_volumes_Å3": {"Ag": 21.6, "Sb": 26.0, "Te": 30.7}}, "ground_state": {"method": "r²SCAN", "program": "our DFT code", "energy_above_hull_meV_per_atom": 83, "magnetic_order": "none"}, "run_times": {"this_property": ["Our DFT code, r²SCAN single point with Bader charges (6 atoms, 640 k-points): 38 s on 4 vCPUs (Intel Xeon)."]}}